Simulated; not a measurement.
{"formula": "Sr2Cr(CO3)F5", "space_group": "P2_1/c", "property": "orbital make-up of the electronic states", "method": {"name": "r²SCAN+U (U = 1 eV on Cr), with Löwdin's projections of the states", "program": "our DFT code", "known_error": "In our tests on eleven compounds of Cr to Ni, VASP's U, which acts on other orbitals than our DFT code's, gave the d states 1 to 9 points more of the valence edge, in one made the lowest empty state another band's, and moved the d states' centre up by up to 0.4 eV and the anion's p down by up to 0.6 in the five where those were compared, while another choice of orbitals often changes a share by 10 to 60% of itself."}, "notes": ["Our DFT code projects the states on free atoms' orbitals, made orthogonal by Löwdin's method, and our own script averages over energy, so counts and shares are approximate.", "A shell's centre is the mean energy of the middle 80% of its filled states, over all its element's atoms, and its marks are the means around their 10% and 90% points. Its count includes its share of the bonds, so a formally empty shell has one too.", "What a shell has below the lowest energy that is counted, as in the 2s bands of N, O and F, is left out, so its count can be short.", "Energies are from the valence-band top, and states are counted down to −12 eV. A shell may have gaps between its marks, so its centre is a mean and needn't be a level. Weight in a distant band can pull a mark far out, and the centre too.", "The U lowers the filled states of the shell that it acts on and raises the empty ones, so these figures depend on its size.", "The shares of the highest filled and the lowest empty state are means over any states that are degenerate with them. Those within 0.3 eV can differ, since a flatter band nearby can outweigh that state.", "The rest of the states lies in shells that aren't named, such as most elements' outer s, or in no orbital, as between the atoms. Most metals' empty p shells aren't projected on, so their neighbours' counts and shares take in part of that weight.", "The empty d shell of Sr is projected on for the shares, and not for the counts.", "The d shell of Sr is wide enough to take in part of the neighbours' states, so its weight in the filled states can be too high.", "The remaining notes are on the crystal's structure and ground state.", "In our tests on five chlorides and bromides, the gap in r²SCAN with a U was up to 1.5 eV too narrow. We have tested no fluoride, whose gap may be several eV too narrow.", "r²SCAN+U can choose the wrong magnetic order, or give one to a crystal that really has none."], "caution": "The crystal's structure or ground state is in some doubt; see the notes after the results.", "structure": {"cell": {"a": 5.518, "b": 8.792, "c": 13.646, "beta": 105.71}, "sites": [["Sr", "4e", 0.1918, 0.1076, 0.4033], ["Sr", "4e", 0.1925, 0.6407, 0.4124], ["Cr", "4e", 0.3044, 0.6293, 0.6691], ["C", "4e", 0.3197, 0.1251, 0.6378], ["O", "4e", 0.0875, 0.1213, 0.5843], ["O", "4e", 0.3648, 0.1303, 0.7354], ["O", "4e", 0.4953, 0.1237, 0.5926], ["F", "4e", 0.0226, 0.1289, 0.9331], ["F", "4e", 0.1688, 0.7163, 0.236], ["F", "4e", 0.1745, 0.035, 0.2289], ["F", "4e", 0.3921, 0.7162, 0.085], ["F", "4e", 0.4146, 0.0128, 0.0846]], "relaxed_in": "r²SCAN+U (U = 1 eV on Cr)", "starting_structure": "a calculated one from the Materials Project"}, "values": {"filled_shells": {"Cr 3d": {"electrons_per_atom": 3.9, "centre_eV": -1.99, "lower_mark_eV": -5.1, "upper_mark_eV": -0.1}, "C 2p": {"electrons_per_atom": 1.4, "centre_eV": -5.92, "lower_mark_eV": -6.4, "upper_mark_eV": -5.0}, "O 2p": {"electrons_per_atom": 4.8, "centre_eV": -3.07, "lower_mark_eV": -7.0, "upper_mark_eV": -0.7}, "F 2p": {"electrons_per_atom": 5.7, "centre_eV": -3.75, "lower_mark_eV": -5.0, "upper_mark_eV": -2.6}}, "shares_within_0.3_eV_of_the_valence_band_top_percent": {"Cr 3d": 61, "O 2p": 18, "F 2p": 17, "Sr 4d": 1, "the rest": 3}, "shares_within_0.3_eV_of_the_conduction_band_bottom_percent": {"Cr 3d": 71, "F 2p": 15, "O 2p": 4, "Sr 4d": 1, "the rest": 7}, "shares_of_the_highest_filled_state_percent": {"Cr 3d": 61, "O 2p": 21, "F 2p": 14, "C 2p": 1, "Sr 4d": 1, "the rest": 2}, "shares_of_the_lowest_empty_state_percent": {"Cr 3d": 72, "F 2p": 12, "O 2p": 6, "Sr 4d": 2, "the rest": 8}, "other_spins_edge_below_the_valence_band_top_eV": 0.27, "other_spins_edge_above_the_conduction_band_bottom_eV": 0.68, "top_and_bottom_have_opposite_spins": false}, "ground_state": {"method": "r²SCAN+U", "program": "our DFT code", "energy_above_hull_meV_per_atom": 0, "magnetic_order": "ferromagnetic", "kind_of_order_is_decided_in_this_method": false}, "notes_on_the_results": {"notes": ["The remaining notes are on the crystal's structure and ground state.", "The magnetic order is undecided, since the lowest states are too close to rank with confidence.", "The gap depends on the order: in r²SCAN+U and on the same k-points, another state, with opposed spins and no net moment, has a gap that is 0.08 eV wider."]}, "run_times": {"this_property": ["Our DFT code, r²SCAN+U single point with density of states, 2 runs (48 atoms, 45 k-points, 350-point k-mesh for the density of states, spin-polarised): 9.8 to 11 min each on 16 vCPUs (Intel Xeon).", "Of these, the runs added for the analysis of the shells (methods run: r²SCAN+U) used 2.6 vCPU-hours.", "Of these, the runs added for the analysis of the band edges (methods run: r²SCAN+U) used 2.9 vCPU-hours.", "A calculation may also rest on runs that weren't added for it."]}}